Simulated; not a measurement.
{"formula": "Rb5AmO4", "space_group": "Pmmn", "property": "altermagnetism and spin splitting", "method": {"name": "r²SCAN+rVV10", "program": "dft", "known_error": "Its classing of a given order agreed with a second analysis for all 137 antiferromagnets in our tests, so it is as sure as the calculated order and structure."}, "notes": ["The values leave out spin–orbit coupling.", "The remaining notes are on the crystal's structure and ground state.", "Nearly all the compounds of Am from which the hull is built are copies of like elements' compounds, so a missing competing phase is likelier than usual.", "A partly filled 5f shell has several states in r²SCAN, and a calculation can end in one that is up to 0.1 eV per atom above the lowest, with another gap and another ranking of the magnetic orders. In our tests against measurement, r²SCAN bound trivalent americium too weakly, by about 0.8 eV for each Am atom, and tetravalent by 0.4. So it can make americium divalent where it really isn't.", "The moments on americium are the spins alone, without the orbital moment. In trivalent americium, the usual kind, the orbital moment cancels the spin, so americium may really have no moment.", "r²SCAN puts the filled 5f levels of americium too high and the empty ones too low, so the real gap may be much wider than r²SCAN's, as it was by 1.5 to 2 eV in our tests of three dioxides.", "With spin–orbit coupling a gap in r²SCAN+rVV10 is usually too narrow, so it needn't be nearer the real one than the gap without.", "r²SCAN+rVV10 can choose the wrong magnetic order, or give one to a crystal that really has none."], "caution": "The crystal's structure or ground state is in some doubt; see the notes after the results.", "values": {"is_altermagnet": false, "largest_spin_moment_within_a_sphere_μB": 5.04}, "structure": {"origin_choice": 2, "cell": {"a": 8.613, "b": 8.971, "c": 6.451}, "sites": [["Rb", "2a", 0.25, 0.25, 0.1583], ["Rb", "8g", 0.016, 0.5617, 0.2568], ["Am", "2b", 0.25, 0.75, 0.7705], ["O", "4e", 0.25, 0.5433, 0.9601], ["O", "4f", 0.5236, 0.25, 0.3812]], "relaxed_in": "r²SCAN+rVV10", "starting_structure": "a guess, made by putting other elements into another crystal's structure, with its cell estimated from like compounds, by learned potentials and a fit to DFT's volumes"}, "ground_state": {"method": "r²SCAN+rVV10", "program": "dft", "energy_above_hull_meV_per_atom": 11, "magnetic_order": "antiferromagnetic"}, "notes_on_the_results": {"notes": ["In the calculated order, spins are opposed in all of the Am–Am pairs at 6.45 Å and in all at 6.89 Å. The real crystal's pattern can be another.", "It isn't an altermagnet, since a translation takes one spin's atoms to the other's, which makes the two spins' bands the same at every k-point. None of the orders that were searched is one.", "The remaining notes are on the crystal's structure and ground state.", "The ground state's band edges weren't searched for again with spin–orbit coupling, so its gap with that may be too wide."]}}